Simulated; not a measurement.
{"formula": "Ca2Rh4Sb3As", "space_group": "P-4m2", "property": "orbital make-up of the electronic states", "method": {"name": "r²SCAN, with Löwdin's projections of the states", "program": "our DFT code", "known_error": "In our tests on 61 crystals, our DFT code and VASP agreed within 0.05 eV on a centre and 1 point on a share nine times in ten, but another choice of orbitals often changes a share by 10 to 60% of itself, and typically moves a centre by 0.1 eV, or by 0.3 for an early metal's d and 0.7 for a metal's p."}, "notes": ["Our DFT code projects the states on free atoms' orbitals, made orthogonal by Löwdin's method, and our own script averages over energy, so counts and shares are approximate.", "A shell's centre is the mean energy of the middle 80% of its filled states, over all its element's atoms, and its marks are the means around their 10% and 90% points. Its count includes its share of the bonds, so a formally empty shell has one too.", "Energies are from the Fermi level, and states are counted down to −12 eV, or −17 for Sb 5s, Sb 5p, As 4s and As 4p. A shell may have gaps between its marks, so its centre is a mean and needn't be a level. Weight in a distant band can pull a mark far out, and the centre too.", "Densities of states are of both spins, and are converged to about 5%, except beside narrow peaks and in dips. Those at the Fermi level are averaged over about 0.1 eV, so beside a steep edge they take in its tail.", "The rest of the states lies in shells that aren't named, such as most elements' outer s, or in no orbital, as between the atoms. Most metals' empty p shells aren't projected on, so their neighbours' counts and shares take in part of that weight.", "The empty d shell of Ca is projected on for the shares, and not for the counts.", "The d shell of Ca is wide enough to take in part of the neighbours' states, so its weight at the Fermi level can be too high.", "These states are calculated without spin–orbit coupling, which would split Sb 5p."], "structure": {"cell": {"a": 4.408, "c": 10.551}, "sites": [["Ca", "2g", 0, 0.5, 0.2578], ["Rh", "1a", 0, 0, 0], ["Rh", "1b", 0.5, 0.5, 0], ["Rh", "2g", 0, 0.5, 0.6206], ["Sb", "1c", 0.5, 0.5, 0.5], ["Sb", "2g", 0, 0.5, 0.8644], ["As", "1d", 0, 0, 0.5]], "relaxed_in": "r²SCAN", "starting_structure": "a calculated one from the Alexandria database"}, "values": {"filled_shells": {"Rh 4d": {"electrons_per_atom": 8.5, "centre_eV": -2.77, "lower_mark_eV": -4.8, "upper_mark_eV": -1.2}, "Sb 5s": {"electrons_per_atom": 1.6, "centre_eV": -10.28, "lower_mark_eV": -11.2, "upper_mark_eV": -5.7}, "Sb 5p": {"electrons_per_atom": 3.5, "centre_eV": -3.91, "lower_mark_eV": -5.7, "upper_mark_eV": -0.9}, "As 4s": {"electrons_per_atom": 1.7, "centre_eV": -11.64, "lower_mark_eV": -12.9, "upper_mark_eV": -5.6}, "As 4p": {"electrons_per_atom": 3.7, "centre_eV": -4.02, "lower_mark_eV": -6.7, "upper_mark_eV": -0.8}}, "states_at_the_fermi_level_per_eV_per_atom": 0.56, "mean_states_per_eV_per_atom_in_ranges_from_the_fermi_level": {"−1.5 to 0 eV": 0.56, "−0.3 to 0 eV": 0.5, "0 to 0.3 eV": 0.66, "0 to 1.5 eV": 0.44}, "shares_at_the_fermi_level_percent": {"Rh 4d": 49, "Sb 5p": 24, "Ca 3d": 12, "As 4p": 4, "Sb 5s": 3, "As 4s": 2, "the rest": 6}, "states_at_the_fermi_level_per_eV_per_atom_of_its_element": {"Ca 3d": 0.33, "Rh 4d": 0.68, "Sb 5s": 0.051, "Sb 5p": 0.44, "As 4s": 0.11, "As 4p": 0.24}}, "ground_state": {"method": "r²SCAN", "program": "our DFT code", "energy_above_hull_meV_per_atom": 64, "magnetic_order": "none"}, "notes_on_the_results": {"notes": ["Within 1.5 eV of the Fermi level the density of states, per eV and atom and averaged over about 0.1 eV, is highest (0.77) at the lower end of that range. Within 1.5 eV of the Fermi level it is lowest (0.24) at +0.95 eV."]}, "run_times": {"this_property": ["Our DFT code, r²SCAN single point with density of states, 2 runs (10 atoms, 256 k-points, 1,575-point k-mesh for the density of states): 30 to 36 s each on 16 vCPUs (AMD EPYC).", "Of these, the runs added for the analysis of the shells (methods run: r²SCAN) used 8.0 vCPU-minutes.", "Of these, the runs added for the analysis of the Fermi level (methods run: r²SCAN) used 9.6 vCPU-minutes.", "A calculation may also rest on runs that weren't added for it."]}}